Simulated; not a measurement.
{"material": "AlN with Sc on 41.7% of the cation sites, stress-free", "series": ["AlN with n Sc on cation sites, in a cell of 48 formula units, stress-free: the number n changes", "AlN with 20 X on cation sites, in a cell of 48 formula units, stress-free: the element X changes", "AlN with 20 Sc on cation sites, in a cell of 48 formula units, stress-free: the dopants' arrangement changes"], "method": "Plane-wave PAW DFT in our DFT code, with static nuclei, in a neutral periodic cell of 48 formula units, Al28Sc20N48. Structures were searched with the learned potential PET-MAD, which also proposed the steps, and relaxed on r²SCAN+rVV10's forces at the k-point (¼, ¼, ¼). Values in r²SCAN, PBEsol and LDA are each relaxed again in that functional, on its own lattice, and HSE06's are single points on the r²SCAN+rVV10 structures. Energies, gaps and charges are taken on four k-points that include Γ, after a search for lower electronic states, which also tries spin in the main method, and in the others if the gap is narrow. A gap is between the last filled and the first empty level there, a defect's included. The smooth cutoff is centred at 570 eV, or 510 eV in HSE06. The cell's size and c/a are free, and it keeps its hexagonal shape. The cations are in one fixed quasi-random arrangement. Coordinations are Hoppe's effective ones, with their weighted bond lengths. The dopants' and vacancies' sites aren't searched again in the reversed state, so it can differ in energy. Uniform reversal is a climbing elastic band on which the columns of atoms along c are held in step. The atoms are otherwise free. A barrier is its top over the starting state. That top wasn't tested for a second unstable direction, so a lower way may lie beside it. The polarisation is half the charge that a reversal moves along c, by Berry phases. Those phases, and the images' and the reversed state's energies, are at (¼, ¼, ¼). The steepest slope is the field along c at which the band's own path would run downhill throughout. Nothing is relaxed in a field, so it only estimates the intrinsic coercive field. Real films switch by nuclei and moving walls, at lower fields. The free path holds no atoms, and its barrier depends on the cell's size. It was searched with PET-MAD, on which its way between the saddles rests. The other methods have only the saddle that is highest in the main one.", "known_errors": ["The checks against measurements give mean differences, for r²SCAN+rVV10 unless another method is named. Our marks were set beforehand. A value's is in brackets, and changes between compositions or stresses have to be within 50% of their size, with 80% going the right way.", "The polarisation, against the remanent one of AlScN, AlBN, AlYN, AlGdN, GaScN and ZnMgO films: 7% off on 15 values (mark 10%); the changes are 37% off; 6 of 6 go the right way. This met our marks.", "The steepest slope of a uniform reversal's energy against its polarisation, in stress-free cells, against alloy films' coercive fields: 4.0 times as large on 9 values (mark 50%). This missed our marks. In clamped AlScN it's 6 times. Films switch by nuclei and moving walls.", "That slope's relative changes, against those of coercive fields: the changes are 39% off; 12 of 14 go the right way. This met our marks.", "Barriers have no measured values. Other dopants weren't checked, nor the effects of vacancies.", "VASP's r²SCAN+rVV10 differs by 1% on 6 barriers (of 228 meV per formula unit on average).", "In undoped crystals, on 24 barriers (of 409 meV per formula unit on average), the differences from the RPA are 3% for r²SCAN+rVV10, 4% for r²SCAN, 8% for PBEsol, 4% for LDA and 2% for HSE06.", "The free path is searched twice, the second time harder, and the lower sound one is kept. ", "Our DFT code warns that the Berry phases' mesh is coarse, but 2×2×4 k-points changed 7 polarisations by 0.2% at most.", "Another quasi-random arrangement of the dopants changed 12 uniform barriers by 4% on average, and 19 meV per formula unit at most."], "doubts": ["Some of these results are doubtful; see the notes after them."], "starting_state": {"r²SCAN+rVV10": {"a_A": 3.308, "c_A": 4.976, "c_over_a": 1.504, "mean_u": 0.4005, "least_and_most_buckling_of_a_column_A": [0.32, 0.61], "volume_per_cation_site_A3": 23.58, "by_element": {"Al": {"coordination": 4.0, "bond_A": 1.912, "bader_charge_e": 2.49}, "Sc": {"coordination": 4.0, "bond_A": 2.076, "bader_charge_e": 1.88}, "N": {"coordination": 3.8, "bond_A": 1.963, "bader_charge_e": -2.24}}}, "gap_eV": {"r²SCAN+rVV10": 3.56, "HSE06": 4.43}}, "uniform_reversal": {"by the layered hexagonal structure": {"motion": "Each buckled layer flattens, and buckles the other way.", "barrier_meV_per_formula_unit": {"r²SCAN+rVV10": 44.7, "r²SCAN": 53.7, "PBEsol": 20.8, "HSE06": 43.9}, "polarisation_uC_per_cm2": {"r²SCAN+rVV10": 102.5, "r²SCAN": 104.7, "PBEsol": 98.5, "LDA": 95.4}, "steepest_slope_as_a_field_there_and_back_MV_per_cm": {"r²SCAN+rVV10": [7.6, 7.8], "r²SCAN": [8.5, 8.7], "PBEsol": [4.3, 4.5], "LDA": [3.6, 3.7]}, "reversed_state's_energy_meV_per_formula_unit": {"r²SCAN+rVV10": -2.6, "r²SCAN": -2.5, "PBEsol": -2.2, "LDA": -2.4}, "r²SCAN+rVV10": {"anions'_mean_travel_against_the_cations_A": 0.99, "effective_charge_of_an_anion_over_that_travel_e": -3.05, "images": {"charge_switched_uC_per_cm2": [0.0, 7.5, 17.1, 29.2, 45.0, 63.7, 101.7, 140.4, 160.0, 176.1, 188.1, 197.6, 205.1], "energy_meV_per_formula_unit": [0.0, 3.6, 13.3, 26.5, 39.1, 44.1, 36.4, 43.5, 38.0, 24.5, 10.9, 1.1, -2.6], "largest_force_left_eV_per_A": 0.05}}, "top": {"r²SCAN+rVV10": {"a_A": 3.433, "c_A": 4.436, "c_over_a": 1.292, "mean_u": 0.4653, "least_and_most_buckling_of_a_column_A": [0.1, 0.19], "volume_per_cation_site_A3": 22.64, "by_element": {"Al": {"coordination": 4.1, "bond_A": 1.951, "bader_charge_e": 2.5}, "Sc": {"coordination": 4.6, "bond_A": 2.109, "bader_charge_e": 1.88}, "N": {"coordination": 4.2, "bond_A": 2.005, "bader_charge_e": -2.24}}}, "gap_eV": {"r²SCAN+rVV10": 1.9, "HSE06": 2.71}}}}, "lowest_free_path_found": {"search": "PET-MAD relaxed 10 paths, towards 1 reversed state. The one that was kept, by its r²SCAN+rVV10 top, began as the route by the layered hexagonal structure, taken as a moving front. It has 2 high summits in PET-MAD, of which r²SCAN+rVV10 refined 1.", "barrier_meV_per_formula_unit": {"r²SCAN+rVV10": 37.7, "PBEsol": 14.6, "LDA": 8.1, "HSE06": 37.1}, "note": "Its columns are in step at its top, as at a saddle of uniform reversal, though a single atom can lead the motion there. That top is lower than the bands above found.", "r²SCAN+rVV10": {"barrier_eV_per_cell": 1.81, "columns_at_the_top": {"under a fifth of the way": 0, "on their way": 24, "over four fifths of the way": 0}}, "top": {"r²SCAN+rVV10": {"a_A": 3.443, "c_A": 4.398, "c_over_a": 1.278, "mean_u": 0.4733, "least_and_most_buckling_of_a_column_A": [0.01, 0.24], "volume_per_cation_site_A3": 22.57, "by_element": {"Al": {"coordination": 4.3, "bond_A": 1.958, "bader_charge_e": 2.5}, "Sc": {"coordination": 4.7, "bond_A": 2.116, "bader_charge_e": 1.88}, "N": {"coordination": 4.3, "bond_A": 2.013, "bader_charge_e": -2.25}}}, "gap_eV": {"r²SCAN+rVV10": 1.77, "HSE06": 2.58}}}, "changes": {"from": "AlN, stress-free", "the barrier to uniform reversal by the layered hexagonal structure, in meV per formula unit": {"r²SCAN+rVV10": -181.5, "r²SCAN": -181.1, "PBEsol": -173.7, "HSE06": -179.7, "methods_agree_on_the_sign": "yes"}, "the barrier on the lowest free path found, in meV per formula unit": {"r²SCAN+rVV10": -57.3, "PBEsol": -77.9, "LDA": -87.9, "HSE06": -54.9, "methods_agree_on_the_sign": "yes among these, but there is no value in r²SCAN", "note": "The two paths differ in kind, as only one has its rows in step at its top."}, "the polarisation that reverses by the layered hexagonal structure, in μC/cm²": {"r²SCAN+rVV10": -32.5, "r²SCAN": -30.0, "PBEsol": -35.3, "LDA": -40.6, "methods_agree_on_the_sign": "yes"}}, "r²SCAN+rVV10_structure_at_the_top_by_the_layered_hexagonal_structure": {"cell_A": [[10.299, 0.0, 0.0], [0.0, 11.892, 0.0], [0.0, 0.0, 8.872]], "fractional_positions": {"Al": "0.9973 0.0052 0.9785; 0.1623 0.2441 0.9825; 0.9958 0.0055 0.4907; 0.1560 0.2502 0.4875; 0.9957 0.1680 0.7372; 0.1563 0.4114 0.7373; 0.9961 0.6708 0.2450; 0.1578 0.9213 0.2361; 0.9919 0.4964 0.4929; 0.9951 0.6668 0.7234; 0.1609 0.9234 0.7344; 0.3337 0.1698 0.2422; 0.5008 0.4117 0.2448; 0.5078 0.2477 0.4888; 0.5043 0.7498 0.9868; 0.5090 0.9195 0.2380; 0.5064 0.9151 0.7326; 0.8339 0.2505 0.9758; 0.6749 0.0015 0.4934; 0.8344 0.2497 0.4952; 0.6740 0.1644 0.7362; 0.8321 0.4152 0.7354; 0.6648 0.4978 0.9817; 0.8383 0.9126 0.2469; 0.6755 0.4991 0.4887; 0.8322 0.7476 0.4926; 0.6725 0.6665 0.7392; 0.8395 0.9181 0.7222", "Sc": "0.9993 0.1607 0.2297; 0.1598 0.4118 0.2294; 0.9939 0.5000 0.9721; 0.1594 0.7586 0.9811; 0.1555 0.7569 0.4831; 0.3345 0.9987 0.9838; 0.5017 0.2505 0.9815; 0.3352 0.0014 0.4782; 0.3284 0.1691 0.7243; 0.5097 0.4166 0.7221; 0.3348 0.4951 0.9805; 0.3332 0.6702 0.2316; 0.3272 0.4926 0.4828; 0.5125 0.7525 0.4818; 0.3339 0.6722 0.7328; 0.6760 0.9955 0.9743; 0.6693 0.1626 0.2351; 0.8290 0.4168 0.2327; 0.8362 0.7547 0.9738; 0.6718 0.6643 0.2261", "N": "0.9942 0.9896 0.2142; 0.1746 0.2395 0.2155; 0.9935 0.1669 0.4725; 0.1466 0.4097 0.4688; 0.0007 0.0060 0.7135; 0.1494 0.2532 0.7127; 0.9978 0.1673 0.9614; 0.1609 0.4020 0.9638; 0.9954 0.5157 0.2165; 0.1526 0.7583 0.2219; 0.9866 0.6586 0.4787; 0.1525 0.9298 0.4622; 0.9964 0.4982 0.7156; 0.1537 0.7613 0.7177; 0.9994 0.6670 0.9485; 0.1545 0.9304 0.9653; 0.3381 0.0015 0.2233; 0.4921 0.2515 0.2251; 0.3314 0.1810 0.4699; 0.5155 0.4111 0.4712; 0.3344 0.9881 0.7167; 0.5142 0.2415 0.7115; 0.3231 0.1715 0.9634; 0.5102 0.4200 0.9617; 0.3409 0.4916 0.2223; 0.5038 0.7620 0.2153; 0.3322 0.6690 0.4698; 0.5173 0.9257 0.4677; 0.3193 0.4926 0.7186; 0.5164 0.7531 0.7181; 0.3412 0.6732 0.9699; 0.5051 0.9056 0.9603; 0.6762 0.9869 0.2203; 0.8344 0.2498 0.2076; 0.6743 0.1652 0.4750; 0.8326 0.4116 0.4756; 0.6717 0.0001 0.7140; 0.8340 0.2502 0.7211; 0.6783 0.1684 0.9611; 0.8198 0.4110 0.9589; 0.6530 0.4923 0.2142; 0.8454 0.7565 0.2206; 0.6815 0.6583 0.4668; 0.8369 0.9158 0.4793; 0.6820 0.5079 0.7141; 0.8315 0.7518 0.7127; 0.6597 0.6595 0.9652; 0.8498 0.9225 0.9494"}}, "notes_on_the_results": {"doubts": ["The free path reaches the same state as the route by the layered hexagonal structure over a lower top whose rows are also in step, so that band's barrier may be only an upper bound. The rest of the free path needn't be uniform, though.", "In r²SCAN no saddle was found near the free path's top, so it has no value there."]}, "run_times": ["one route's r²SCAN+rVV10 relaxations and elastic bands in our DFT code, with starts and steps from PET-MAD (96 atoms): 992 s on 4 vCPUs (AMD EPYC).", "a search for paths with PET-MAD, and its r²SCAN+rVV10 saddles in our DFT code, 2 runs (96 atoms): 1,707 to 3,764 s each on 16 vCPUs (AMD EPYC).", "r²SCAN+rVV10 single points in our DFT code, with a search for lower electronic states and Bader charges (96 atoms): 402 s on 16 vCPUs (AMD EPYC).", "the phases, bands and saddle relaxed again in r²SCAN, in our DFT code, with steps from PET-MAD (96 atoms): 844 s on 8 vCPUs (AMD EPYC).", "r²SCAN single points in our DFT code, with a search for lower electronic states (96 atoms): 142 s on 16 vCPUs (AMD EPYC).", "the phases, bands and saddle relaxed again in PBEsol, in our DFT code, with steps from PET-MAD (96 atoms): 537 s on 8 vCPUs (AMD EPYC).", "PBEsol single points in our DFT code, with a search for lower electronic states (96 atoms): 47 s on 16 vCPUs (AMD EPYC).", "the phases, bands and saddle relaxed again in LDA, in our DFT code, with steps from PET-MAD (96 atoms): 562 s on 8 vCPUs (AMD EPYC).", "LDA single points in our DFT code, with a search for lower electronic states (96 atoms): 51 s on 16 vCPUs (AMD EPYC).", "HSE06 single points in our DFT code, with a search for lower electronic states (96 atoms): 42 s on one H200.", "r²SCAN+rVV10 single points in our DFT code, with a search for lower electronic states and Berry phases (96 atoms): 341 s on 8 vCPUs (AMD EPYC).", "r²SCAN single points in our DFT code, with a search for lower electronic states and Berry phases (96 atoms): 235 s on 16 vCPUs (AMD EPYC).", "PBEsol single points in our DFT code, with a search for lower electronic states and Berry phases (96 atoms): 74 s on 16 vCPUs (AMD EPYC).", "LDA single points in our DFT code, with a search for lower electronic states and Berry phases (96 atoms): 77 s on 16 vCPUs (AMD EPYC)."]}